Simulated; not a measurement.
{"formula": "Na4Nd3TmS8", "space_group": "R-3m", "property": "effective masses", "method": {"name": "r²SCAN without spin–orbit coupling or phonons, as the bare bands' conductivity masses, averaged over each edge's carriers at 300 K", "program": "Our DFT code and BoltzTraP2 26.3.1", "known_error": "We have no test with 4f electrons in the core, and in our tests against HSE06 with spin–orbit coupling, r²SCAN's mean masses were 8% off for the electrons of 12 semiconductors and 13% off for the holes of nine, which were mostly too light."}, "notes": ["A carrier's mass is the harmonic mean over directions.", "The distance to the next band is the least at one k-point, among the states within 0.1 eV of the edge.", "Real 4f levels, which are left out, can lie within the gap, and then take the place of a band edge.", "Spin–orbit coupling splits a degenerate valence top, and can make the holes' density-of-states mass lighter.", "The calculated cell is nearly 4 copies of a smaller one. That folds the bands, so the next band can be the same one, brought from another wavevector.", "The remaining notes are on the crystal's structure and ground state.", "Nd and Tm are calculated as trivalent, with their 4f electrons held in the core, so those moments and levels are left out. Their PAW files are pslibrary's, regenerated with an added f projector that was set by agreement with VASP.", "Tm's empty 4f level may really lie below the conduction band, and narrow the gap.", "The gap in r²SCAN is usually too narrow, unless a real 4f level lies inside it."], "structure": {"cell": {"a": 8.144, "c": 19.919}, "sites": [["Na", "3a", 0, 0, 0], ["Na", "9e", 0.5, 0, 0], ["Nd", "9d", 0.5, 0, 0.5], ["Tm", "3b", 0, 0, 0.5], ["S", "6c", 0, 0, 0.2457], ["S", "18h", 0.1611, 0.8389, 0.5771]], "relaxed_in": "r²SCAN", "starting_structure": "a calculated one from the Alexandria database"}, "values": {"electron_mass_mₑ": 0.63, "electron_masses_by_direction_mₑ": {"in the ab plane": 0.55, "along c": 0.9}, "electron_density_of_states_mass_mₑ": 0.63, "effective_density_of_conduction_states_at_300_K_per_cm3": 1.2e+19, "distance_to_the_next_conduction_band_eV": 0.08, "hole_mass_mₑ": 1.4, "hole_masses_by_direction_mₑ": {"in the ab plane": 1.5, "along c": 1.2}, "hole_density_of_states_mass_mₑ": 3.7, "effective_density_of_valence_states_at_300_K_per_cm3": 1.8e+20, "distance_to_the_next_valence_band_eV": 0.0}, "ground_state": {"method": "r²SCAN", "program": "our DFT code", "energy_above_hull_meV_per_atom": 8, "magnetic_order_without_4f_moments": "none"}, "notes_on_the_results": {"notes": ["Two bands meet at the valence top, to within 5 meV."]}, "run_times": {"this_property": ["Our DFT code, r²SCAN single point with band energies (16 atoms, 3×3×3 k-mesh, bands at 19 k-points): 15 s on 4 vCPUs (Intel Xeon).", "Our DFT code, r²SCAN single point with band energies, 5 runs (16 atoms, 3×3×3 k-mesh): from 14 s (bands at 173 k-points) to 37 s (bands at 121 k-points) on 16 vCPUs, summing to 1.9 min.", "BoltzTraP2, band interpolation and Boltzmann transport (16 atoms, 8 bands, 538 irreducible k-points): 15 s on 4 vCPUs (Intel Xeon).", "Together these used 33 vCPU-minutes."]}}